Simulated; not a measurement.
{"formula": "FeSO3", "space_group": "R-3", "property": "infrared spectrum", "method": {"name": "r²SCAN+U (U = 2.5 eV on Fe), from the harmonic vibrations at Γ and the Born charges, with those charges from Berry phases, and with the electronic permittivity in HSE06", "program": "dft", "known_error": "In our tests of r²SCAN on 200 measured infrared and Raman lines of 41 crystals, half of the frequencies were within 1.6% and nine in ten within 7%, soft ones worst, but no intensity was compared with a measurement; none of those tests was on a magnet."}, "notes": ["In our tests HSE06's electronic permittivity was 5% below the measured one in MnO, and 7 to 25% below PBEsol+U's in four oxides.", "By symmetry, the optical modes are 15Ag + 15Eg, seen in Raman spectra alone; and 14Au + 14Eu, seen in infrared spectra alone.", "Only a few kinds of bond are examined in naming a mode's motion, so it may also stretch others.", "The lines are at their harmonic, transverse frequencies. Stability away from Γ wasn't calculated. Intensities are areas, averaged over directions and for a mole of the formula as it's written. A relative one has the largest as 100, and is null where symmetry forbids the line. Brackets give the direction of the field that is absorbed. Only the main shares of the kinetic energy are given.", "The remaining notes are on the crystal's structure and ground state.", "In our tests on oxides, the gap in r²SCAN with a U missed measured ones by 0.5 eV on average, and was about as often too wide as too narrow.", "r²SCAN+U can choose the wrong magnetic order, or give one to a crystal that really has none."], "caution": "The crystal's structure or ground state is in some doubt; see the notes after the results.", "structure": {"cell": {"a": 12.799, "c": 7.811}, "sites": [["Fe", "18f", 0.0481, 0.2729, 0.0869], ["S", "18f", 0.0122, 0.1696, 0.6943], ["O", "18f", 0.017, 0.7328, 0.3674], ["O", "18f", 0.0377, 0.856, 0.1201], ["O", "18f", 0.0903, 0.8507, 0.7222]], "relaxed_in": "r²SCAN+U (U = 2.5 eV on Fe)", "starting_structure": "a measured one from the Crystallography Open Database"}, "values": {"infrared_active_lines": 28, "strongest_line_cm-1": 839, "its_intensity_km_per_mol": 1462, "total_intensity_km_per_mol": 3312, "highest_polar_longitudinal_frequency_cm-1": 994, "lines": [{"frequency_cm-1": 75, "symmetry": "Ag", "relative_intensity": null, "raman_active": true, "kinetic_energy": "Fe 68%, O 22%"}, {"frequency_cm-1": 110, "symmetry": "Eg", "relative_intensity": null, "raman_active": true, "kinetic_energy": "Fe 56%, O 34%"}, {"frequency_cm-1": 111, "symmetry": "Eu (⊥ c)", "relative_intensity": 0, "raman_active": false, "kinetic_energy": "O 64%, S 22%"}, {"frequency_cm-1": 122, "symmetry": "Eg", "relative_intensity": null, "raman_active": true, "kinetic_energy": "Fe 62%, S 20%, O 18%"}, {"frequency_cm-1": 126, "symmetry": "Ag", "relative_intensity": null, "raman_active": true, "kinetic_energy": "Fe 74%, O 20%"}, {"frequency_cm-1": 130, "symmetry": "Au (∥ c)", "relative_intensity": 1, "raman_active": false, "kinetic_energy": "Fe 66%, O 29%"}, {"frequency_cm-1": 135, "symmetry": "Ag", "relative_intensity": null, "raman_active": true, "kinetic_energy": "O 62%, S 32%", "motion": "shifts SO₃ groups"}, {"frequency_cm-1": 143, "symmetry": "Au (∥ c)", "relative_intensity": 0, "raman_active": false, "kinetic_energy": "Fe 51%, O 35%"}, {"frequency_cm-1": 148, "symmetry": "Eu (⊥ c)", "relative_intensity": 0, "raman_active": false, "kinetic_energy": "Fe 68%, O 20%"}, {"frequency_cm-1": 156, "symmetry": "Ag", "relative_intensity": null, "raman_active": true, "kinetic_energy": "Fe 64%, S 19%, O 16%"}, {"frequency_cm-1": 165, "symmetry": "Eg", "relative_intensity": null, "raman_active": true, "kinetic_energy": "O 43%, Fe 36%, S 21%"}, {"frequency_cm-1": 166, "symmetry": "Au (∥ c)", "relative_intensity": 2, "raman_active": false, "kinetic_energy": "O 61%, S 34%", "motion": "shifts SO₃ groups"}, {"frequency_cm-1": 170, "symmetry": "Eu (⊥ c)", "relative_intensity": 5, "raman_active": false, "kinetic_energy": "Fe 53%, O 41%"}, {"frequency_cm-1": 182, "symmetry": "Eg", "relative_intensity": null, "raman_active": true, "kinetic_energy": "O 39%, Fe 35%, S 26%"}, {"frequency_cm-1": 186, "symmetry": "Eu (⊥ c)", "relative_intensity": 4, "raman_active": false, "kinetic_energy": "O 72%"}, {"frequency_cm-1": 195, "symmetry": "Au (∥ c)", "relative_intensity": 0, "raman_active": false, "kinetic_energy": "O 97%", "motion": "turns SO₃ groups"}, {"frequency_cm-1": 201, "symmetry": "Au (∥ c)", "relative_intensity": 4, "raman_active": false, "kinetic_energy": "Fe 46%, O 38%, S 16%"}, {"frequency_cm-1": 218, "symmetry": "Eg", "relative_intensity": null, "raman_active": true, "kinetic_energy": "O 61%, S 25%"}, {"frequency_cm-1": 221, "symmetry": "Ag", "relative_intensity": null, "raman_active": true, "kinetic_energy": "O 60%, S 22%, Fe 18%"}, {"frequency_cm-1": 228, "symmetry": "Eu (⊥ c)", "relative_intensity": 2, "raman_active": false, "kinetic_energy": "O 44%, Fe 30%, S 25%"}, {"frequency_cm-1": 231, "symmetry": "Ag", "relative_intensity": null, "raman_active": true, "kinetic_energy": "O 88%", "motion": "turns SO₃ groups"}, {"frequency_cm-1": 234, "symmetry": "Eg", "relative_intensity": null, "raman_active": true, "kinetic_energy": "O 57%, Fe 26%, S 18%"}, {"frequency_cm-1": 237, "symmetry": "Au (∥ c)", "relative_intensity": 3, "raman_active": false, "kinetic_energy": "Fe 46%, O 45%", "motion": "stretches Fe–O"}, {"frequency_cm-1": 249, "symmetry": "Ag", "relative_intensity": null, "raman_active": true, "kinetic_energy": "O 80%, S 16%", "motion": "shifts SO₃ groups"}, {"frequency_cm-1": 250, "symmetry": "Eu (⊥ c)", "relative_intensity": 6, "raman_active": false, "kinetic_energy": "Fe 44%, O 36%, S 20%", "motion": "stretches Fe–O"}, {"frequency_cm-1": 256, "symmetry": "Eg", "relative_intensity": null, "raman_active": true, "kinetic_energy": "O 53%, Fe 34%"}, {"frequency_cm-1": 262, "symmetry": "Ag", "relative_intensity": null, "raman_active": true, "kinetic_energy": "O 53%, Fe 35%", "motion": "stretches Fe–O"}, {"frequency_cm-1": 282, "symmetry": "Eu (⊥ c)", "relative_intensity": 12, "raman_active": false, "kinetic_energy": "O 60%, Fe 28%", "motion": "stretches Fe–O"}, {"frequency_cm-1": 284, "symmetry": "Au (∥ c)", "relative_intensity": 3, "raman_active": false, "kinetic_energy": "O 53%, S 25%, Fe 23%", "motion": "stretches Fe–O"}, {"frequency_cm-1": 286, "symmetry": "Eg", "relative_intensity": null, "raman_active": true, "kinetic_energy": "O 67%, Fe 26%", "motion": "stretches Fe–O"}, {"frequency_cm-1": 293, "symmetry": "Ag", "relative_intensity": null, "raman_active": true, "kinetic_energy": "O 61%, Fe 22%, S 17%", "motion": "stretches Fe–O"}, {"frequency_cm-1": 317, "symmetry": "Eu (⊥ c)", "relative_intensity": 0, "raman_active": false, "kinetic_energy": "O 87%", "motion": "turns SO₃ groups"}, {"frequency_cm-1": 327, "symmetry": "Au (∥ c)", "relative_intensity": 0, "raman_active": false, "kinetic_energy": "O 73%, Fe 19%", "motion": "turns SO₃ groups"}, {"frequency_cm-1": 345, "symmetry": "Eg", "relative_intensity": null, "raman_active": true, "kinetic_energy": "O 85%", "motion": "turns SO₃ groups"}, {"frequency_cm-1": 439, "symmetry": "Au (∥ c)", "relative_intensity": 1, "raman_active": false, "kinetic_energy": "O 79%, S 20%", "motion": "bends SO₃ groups"}, {"frequency_cm-1": 445, "symmetry": "Ag", "relative_intensity": null, "raman_active": true, "kinetic_energy": "O 82%, S 18%", "motion": "bends SO₃ groups"}, {"frequency_cm-1": 470, "symmetry": "Eu (⊥ c)", "relative_intensity": 3, "raman_active": false, "kinetic_energy": "O 86%", "motion": "bends SO₃ groups"}, {"frequency_cm-1": 473, "symmetry": "Eg", "relative_intensity": null, "raman_active": true, "kinetic_energy": "O 88%", "motion": "bends SO₃ groups"}, {"frequency_cm-1": 532, "symmetry": "Ag", "relative_intensity": null, "raman_active": true, "kinetic_energy": "O 89%", "motion": "bends SO₃ groups"}, {"frequency_cm-1": 540, "symmetry": "Eg", "relative_intensity": null, "raman_active": true, "kinetic_energy": "O 88%", "motion": "bends SO₃ groups"}, {"frequency_cm-1": 543, "symmetry": "Eu (⊥ c)", "relative_intensity": 3, "raman_active": false, "kinetic_energy": "O 89%", "motion": "bends SO₃ groups"}, {"frequency_cm-1": 547, "symmetry": "Au (∥ c)", "relative_intensity": 1, "raman_active": false, "kinetic_energy": "O 86%", "motion": "bends SO₃ groups"}, {"frequency_cm-1": 630, "symmetry": "Eu (⊥ c)", "relative_intensity": 4, "raman_active": false, "kinetic_energy": "O 67%, S 32%", "motion": "bends SO₃ groups"}, {"frequency_cm-1": 631, "symmetry": "Au (∥ c)", "relative_intensity": 3, "raman_active": false, "kinetic_energy": "O 70%, S 29%", "motion": "bends SO₃ groups"}, {"frequency_cm-1": 633, "symmetry": "Eg", "relative_intensity": null, "raman_active": true, "kinetic_energy": "O 69%, S 30%", "motion": "bends SO₃ groups"}, {"frequency_cm-1": 639, "symmetry": "Ag", "relative_intensity": null, "raman_active": true, "kinetic_energy": "O 72%, S 27%", "motion": "bends SO₃ groups"}, {"frequency_cm-1": 808, "symmetry": "Au (∥ c)", "relative_intensity": 47, "raman_active": false, "kinetic_energy": "O 59%, S 41%", "motion": "stretches S–O antisymmetrically"}, {"frequency_cm-1": 831, "symmetry": "Eg", "relative_intensity": null, "raman_active": true, "kinetic_energy": "O 59%, S 40%", "motion": "stretches S–O antisymmetrically"}, {"frequency_cm-1": 839, "symmetry": "Eu (⊥ c)", "relative_intensity": 100, "raman_active": false, "kinetic_energy": "O 61%, S 39%", "motion": "stretches S–O antisymmetrically"}, {"frequency_cm-1": 867, "symmetry": "Ag", "relative_intensity": null, "raman_active": true, "kinetic_energy": "O 58%, S 42%", "motion": "stretches S–O antisymmetrically"}, {"frequency_cm-1": 885, "symmetry": "Ag", "relative_intensity": null, "raman_active": true, "kinetic_energy": "O 61%, S 38%", "motion": "stretches S–O antisymmetrically"}, {"frequency_cm-1": 902, "symmetry": "Eg", "relative_intensity": null, "raman_active": true, "kinetic_energy": "O 71%, S 29%", "motion": "stretches S–O"}, {"frequency_cm-1": 911, "symmetry": "Eu (⊥ c)", "relative_intensity": 3, "raman_active": false, "kinetic_energy": "O 64%, S 36%", "motion": "stretches S–O antisymmetrically"}, {"frequency_cm-1": 933, "symmetry": "Au (∥ c)", "relative_intensity": 0, "raman_active": false, "kinetic_energy": "O 74%, S 26%", "motion": "stretches S–O"}, {"frequency_cm-1": 950, "symmetry": "Eg", "relative_intensity": null, "raman_active": true, "kinetic_energy": "O 68%, S 32%", "motion": "stretches S–O"}, {"frequency_cm-1": 959, "symmetry": "Eu (⊥ c)", "relative_intensity": 9, "raman_active": false, "kinetic_energy": "O 74%, S 26%", "motion": "stretches S–O"}, {"frequency_cm-1": 961, "symmetry": "Au (∥ c)", "relative_intensity": 6, "raman_active": false, "kinetic_energy": "O 66%, S 34%", "motion": "stretches S–O antisymmetrically"}, {"frequency_cm-1": 981, "symmetry": "Ag", "relative_intensity": null, "raman_active": true, "kinetic_energy": "O 74%, S 26%", "motion": "stretches S–O symmetrically"}]}, "ground_state": {"method": "r²SCAN+U", "program": "dft", "energy_above_hull_meV_per_atom": 83, "magnetic_order": "antiferromagnetic"}, "notes_on_the_results": {"notes": ["The Born charges, as means over directions and each element's atoms, are 2.49 for Fe, 2.70 for S and −1.73 for O. A line's dipole needn't follow from the mean Born charges, since their principal values run from 1.45 to 3.52 for S and from −3.16 to −0.78 for O.", "The remaining notes are on the crystal's structure and ground state.", "One compound that might be among its lowest competing phases, Fe₇S₈ (from the Materials Project, space group P3_121, with 45 atoms in its primitive cell), went uncalculated, so the energy above the hull may be too low."]}, "run_times": {"this_property": ["r²SCAN+U finite-difference Γ-point phonons with their ground state (30 atoms, 3×3×3 k-mesh, spin-polarised): 75 min on 16 vCPUs (AMD EPYC).", "r²SCAN+U single point with Berry-phase polarisation (30 atoms, 3×3×3 k-mesh, spin-polarised): 3.1 min on 4 vCPUs (AMD EPYC).", "r²SCAN+U single point with Berry-phase polarisation, 30 runs (30 atoms, 3×3×3 k-mesh, spin-polarised): 1.8 to 3.0 min each on 16 vCPUs (AMD EPYC), summing to 69 min.", "HSE06 single point (30 atoms, 2×2×2 k-mesh, spin-polarised): 3.0 min on 16 vCPUs (AMD EPYC).", "HSE06 DFPT permittivity and Born charges with their ground state (30 atoms, 2×2×2 k-mesh, spin-polarised): 23 min on 32 vCPUs (AMD EPYC).", "Together these used 52 vCPU-hours."]}}